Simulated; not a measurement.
{"material": "amorphous SiO₂/largely crystalline HfO₂ with an oxide layer of 50% Ac and 50% Hg", "family": "dipole layers between amorphous silica and largely crystalline hafnia", "design": {"dopant": "Hg", "codopant": "Ac", "share": 50}, "added_cations_1e14_per_cm2": {"Ac": 3.63, "Hg": 3.63}, "method": "Learned potentials made this structure. NEP89 quenched the two films, and PET-MAD relaxed them, and then, with every mass set to 25 u, melted the middle of the stack at 5000 K, held it at 3200 K for 4.5 ps, cooled it to 1400 K in 9 ps and then to 100 K, and relaxed it. r²SCAN at 500 eV (PAW, Γ point, dipole correction) then relaxed it for up to 12 steps, towards 0.12 eV/Å. Atoms tagged 0 stayed where the potentials put them, and those tagged 2 moved as one body. The undoped stacks' and crystalline oxides' values were calculated beforehand in the DFT code, with the same PAW files. A threshold shift is the vacuum step of a blank, which is the same stack with a layer of HfO₂, less this stack's.", "check_against_measurements": "This method missed its check: for six elements, differences between mean shifts were 0.32 V off, where 0.25 was allowed and predicting no change gives 0.44. That supports a large change's direction, and not its size. The other quantities are unchecked. No measured shift was compared for Ac. No measured shift was compared for Hg.", "limits": "There is no silicon channel, gate metal or fixed charge, and the layer was put at the interface by hand. The potentials have no explicit long-range electrostatics. PET-MAD's energies favour large dipoles more than r²SCAN's do, so it probably exaggerates differences between layers. The slab's free faces can set its gap. The melt's height is fixed by an assumed volume for each oxide, which the added thickness mostly repeats.", "note": "This is one small glass. Its step scatters from glass to glass by 0.6 to 1.2 V, depending on the layer, so only the mean of many is a prediction. A state's shares are as the DFT code divides it among the atoms, and another division would give other shares.", "zero_of_the_shifts": "The blank only adds HfO₂ to HfO₂, which should shift nothing, yet its vacuum step lies 0.26 ± 0.05 V from that of the stack with no layer, for an unknown cause. So the zero of these shifts is unsure by about that much, and those from the blank were mostly more negative than the measured ones.", "left_out_of_the_mean_because": "the gap was under 0.2 eV", "r2SCAN": {"vacuum_step_hafnia_less_silica_eV": -1.311, "slab_gap_eV": 0.06, "highest_filled_state_shares": {"O": 0.92, "Si": 0.03, "Hf": 0.0, "Hg": 0.03, "Ac": 0.01}, "lowest_empty_state_shares": {"O": 0.96, "Si": 0.0, "Hf": 0.03, "Hg": 0.0, "Ac": 0.0}, "threshold_shift_V": 0.544, "largest_force_left_eV_per_angstrom": 0.062, "dopants": {"Ac": {"effective_coordination_number": 5.87, "oxygen_bond_angstrom": 2.527, "share_of_its_oxygens_on_Si": 0.35, "share_of_its_oxygens_on_Hf": 0.78}, "Hg": {"effective_coordination_number": 1.86, "oxygen_bond_angstrom": 2.11, "share_of_its_oxygens_on_Si": 0.62, "share_of_its_oxygens_on_Hf": 0.38}}, "Si_O_Si_bridges": 40, "oxygens_on_one_Si": 16, "O_O_bonds": 0}, "structure_from_the_learned_potentials": {"cell_angstrom": [10.5, 10.5, 30.0], "elements": "O Si Si O O Si Si O O Si O O O O O O Si Si O O O O O Si O O O O O Si O O Si Si Si O O O O O Si O Si O O Si O Si O O O O O O Si Si Si O Si O Si O O O O O Si Si Si O O O O O Hf O O O O O Hf O Hf O Hf O O O O Hf O O O O O Hf O Hf Hf O Hf O O Hf Hf O O O O Hf O O Hf O O Hf Hf O Hf Hf O Hf Hf O O O Hf O O O O Hf O Hf O O Hf Hf O O O O O O O O Hg O O O Ac O O Hg O Hg Ac O Hg O Ac Ac", "tags": "100010010110110111110011000011111010011100101100100110011100101100100111222212212121221211222221122221211212112212211212111111212112211222111111111111111111111111", "positions_angstrom": [[1.215, 3.734, 10.97], [0.858, 0.258, 6.796], [0.683, 7.931, 6.448], [0.767, 7.976, 8.078], [2.651, 8.363, 12.985], [5.648, 7.048, 6.703], [1.409, 3.101, 6.861], [8.451, 8.368, 20.996], [6.904, 7.275, 5.65], [5.547, 4.324, 14.066], [9.916, 9.384, 9.801], [8.52, 2.298, 8.323], [3.879, 8.92, 17.409], [1.799, 0.298, 12.57], [2.857, 6.079, 8.168], [0.006, 8.948, 12.328], [1.158, 5.287, 11.475], [1.613, 9.289, 12.123], [9.825, 8.78, 16.802], [1.874, 9.013, 10.475], [10.346, 3.455, 6.603], [1.143, 9.414, 5.914], [2.276, 3.037, 13.863], [9.299, 9.105, 11.268], [4.306, 6.373, 6.047], [8.108, 4.556, 7.102], [7.948, 8.412, 7.735], [8.141, 2.042, 5.85], [8.272, 10.331, 11.565], [7.653, 2.609, 9.685], [10.224, 5.922, 11.222], [2.191, 6.131, 10.585], [0.061, 10.168, 16.198], [8.178, 8.204, 6.114], [6.774, 0.002, 10.925], [1.36, 10.481, 8.319], [1.685, 6.778, 5.92], [2.636, 1.609, 10.38], [6.456, 9.389, 9.761], [1.567, 5.421, 13.027], [8.206, 0.493, 6.404], [6.148, 6.028, 7.851], [7.777, 3.811, 12.373], [6.993, 0.261, 7.499], [4.109, 5.043, 13.742], [9.866, 8.609, 18.466], [1.627, 2.932, 8.448], [8.802, 3.104, 6.927], [8.386, 7.78, 11.299], [5.395, 8.51, 7.432], [6.852, 3.969, 9.353], [8.414, 2.919, 11.111], [4.744, 6.496, 10.181], [9.749, 0.4, 6.918], [2.838, 5.842, 6.574], [2.301, 3.062, 9.9], [8.688, 6.25, 10.908], [1.316, 6.212, 18.728], [6.639, 9.308, 8.167], [1.596, 1.596, 6.228], [2.546, 4.579, 14.045], [2.412, 4.269, 6.288], [8.686, 3.436, 13.63], [6.678, 1.394, 10.08], [9.667, 7.594, 5.925], [8.064, 9.692, 5.409], [3.448, 5.7, 9.626], [0.899, 9.18, 9.169], [7.376, 5.182, 8.419], [8.408, 6.019, 9.333], [2.168, 5.1, 15.562], [3.571, 4.084, 9.767], [4.623, 6.511, 22.78], [4.293, 8.26, 24.59], [3.145, 10.011, 24.164], [7.102, 4.761, 24.544], [0.207, 0.769, 17.415], [9.546, 8.264, 24.588], [7.145, 10.014, 22.585], [10.48, 2.883, 15.602], [0.481, 1.261, 23.058], [6.063, 4.467, 17.38], [5.738, 4.76, 23.066], [6.091, 4.746, 20.853], [3.148, 3.01, 24.162], [1.85, 4.766, 24.541], [6.661, 5.406, 14.618], [7.151, 6.505, 22.583], [6.277, 6.776, 18.981], [9.824, 1.479, 19.127], [4.621, 3.011, 22.771], [4.619, 10.014, 22.78], [9.872, 6.514, 22.775], [1.848, 1.261, 24.53], [9.546, 4.766, 24.591], [1.727, 9.743, 20.436], [3.771, 6.694, 18.645], [8.401, 6.511, 24.168], [5.736, 1.263, 23.069], [9.544, 1.257, 24.586], [8.399, 3.012, 24.173], [9.863, 0.22, 14.896], [1.895, 3.015, 22.578], [1.28, 3.618, 16.79], [4.716, 2.9, 17.072], [7.151, 3.012, 22.586], [3.539, 5.018, 20.611], [9.871, 3.015, 22.782], [3.288, 8.447, 20.465], [2.262, 6.532, 20.473], [9.865, 10.011, 22.77], [7.104, 8.261, 24.536], [10.169, 5.134, 19.161], [1.895, 10.008, 22.577], [1.9, 6.511, 22.578], [7.02, 2.857, 20.326], [7.598, 6.695, 20.524], [4.29, 1.266, 24.59], [4.918, 8.345, 19.213], [3.148, 6.51, 24.166], [8.514, 4.882, 20.221], [7.442, 10.018, 20.506], [5.006, 5.1, 19.061], [6.337, 9.732, 18.825], [9.275, 7.14, 18.88], [2.864, 0.49, 19.184], [0.486, 4.765, 23.063], [2.706, 2.137, 16.616], [1.852, 8.263, 24.535], [6.189, 3.604, 12.73], [0.772, 8.102, 21.034], [8.399, 10.01, 24.166], [7.102, 1.265, 24.545], [2.946, 0.225, 17.239], [5.932, 8.314, 20.998], [4.292, 4.757, 24.585], [0.485, 8.265, 23.06], [5.734, 8.262, 23.066], [8.273, 2.655, 18.494], [8.465, 1.345, 20.646], [5.979, 1.226, 21.001], [0.715, 1.085, 20.744], [0.988, 8.904, 18.662], [1.647, 9.708, 15.981], [0.613, 3.176, 18.759], [5.71, 10.403, 12.129], [4.04, 0.851, 11.536], [7.791, 5.354, 11.871], [9.119, 9.942, 19.074], [0.798, 4.95, 20.901], [2.152, 7.306, 16.827], [3.343, 4.1, 17.983], [5.264, 2.899, 19.163], [6.582, 7.378, 15.363], [4.899, 0.87, 16.876], [6.141, 9.666, 16.422], [8.221, 3.778, 16.161], [5.397, 3.166, 15.175], [4.023, 7.533, 11.763], [10.063, 4.942, 17.123], [2.745, 2.83, 20.254], [0.225, 1.89, 13.427]]}, "structure_after_r2SCAN": {"cell_angstrom": [10.5, 10.5, 30.0], "elements": "O Si Si O O Si Si O O Si O O O O O O Si Si O O O O O Si O O O O O Si O O Si Si Si O O O O O Si O Si O O Si O Si O O O O O O Si Si Si O Si O Si O O O O O Si Si Si O O O O O Hf O O O O O Hf O Hf O Hf O O O O Hf O O O O O Hf O Hf Hf O Hf O O Hf Hf O O O O Hf O O Hf O O Hf Hf O Hf Hf O Hf Hf O O O Hf O O O O Hf O Hf O O Hf Hf O O O O O O O O Hg O O O Ac O O Hg O Hg Ac O Hg O Ac Ac", "tags": "100010010110110111110011000011111010011100101100100110011100101100100111222212212121221211222221122221211212112212211212111111212112211222111111111111111111111111", "positions_angstrom": [[1.1, 3.792, 10.89], [0.858, 0.258, 6.796], [0.683, 7.931, 6.448], [0.767, 7.976, 8.078], [2.56, 8.183, 12.965], [5.648, 7.048, 6.703], [1.409, 3.101, 6.861], [8.396, 8.249, 20.943], [6.904, 7.275, 5.65], [5.517, 4.221, 13.939], [9.908, 9.396, 9.79], [8.52, 2.298, 8.323], [3.894, 8.784, 17.305], [1.91, 0.175, 12.641], [2.857, 6.079, 8.168], [-0.026, 8.992, 12.313], [1.116, 5.321, 11.442], [1.608, 9.21, 12.127], [9.812, 8.612, 16.775], [1.862, 8.987, 10.476], [10.346, 3.455, 6.603], [1.143, 9.414, 5.914], [2.259, 2.916, 13.691], [9.267, 9.117, 11.245], [4.306, 6.373, 6.047], [8.108, 4.556, 7.102], [7.948, 8.412, 7.735], [8.141, 2.042, 5.85], [8.253, 10.354, 11.547], [7.65, 2.608, 9.67], [10.218, 6.042, 11.232], [2.187, 6.145, 10.579], [0.04, 9.994, 16.123], [8.178, 8.204, 6.114], [6.745, 0.023, 10.916], [1.36, 10.481, 8.319], [1.685, 6.778, 5.92], [2.51, 1.648, 10.507], [6.444, 9.402, 9.758], [1.524, 5.361, 13.001], [8.206, 0.493, 6.404], [6.148, 6.028, 7.851], [7.793, 3.792, 12.313], [6.993, 0.261, 7.499], [4.089, 4.924, 13.571], [9.891, 8.468, 18.431], [1.627, 2.932, 8.448], [8.802, 3.104, 6.927], [8.334, 7.805, 11.286], [5.395, 8.51, 7.432], [6.852, 3.969, 9.353], [8.455, 2.917, 11.067], [4.75, 6.468, 10.166], [9.749, 0.4, 6.918], [2.838, 5.842, 6.574], [2.242, 3.08, 9.918], [8.67, 6.28, 10.9], [1.296, 6.137, 18.684], [6.639, 9.308, 8.167], [1.596, 1.596, 6.228], [2.536, 4.448, 13.909], [2.412, 4.269, 6.288], [8.687, 3.422, 13.581], [6.659, 1.415, 10.078], [9.667, 7.594, 5.925], [8.064, 9.692, 5.409], [3.44, 5.687, 9.627], [0.899, 9.18, 9.169], [7.376, 5.182, 8.419], [8.41, 6.02, 9.33], [2.236, 4.907, 15.466], [3.537, 4.072, 9.806], [4.664, 6.407, 22.676], [4.334, 8.156, 24.487], [3.186, 9.907, 24.062], [7.143, 4.657, 24.441], [0.235, 0.592, 17.347], [9.587, 8.16, 24.485], [7.186, 9.91, 22.482], [10.481, 2.72, 15.512], [0.522, 1.157, 22.955], [6.084, 4.248, 17.362], [5.779, 4.656, 22.963], [6.162, 4.703, 20.731], [3.189, 2.907, 24.059], [1.891, 4.662, 24.438], [6.598, 5.292, 14.557], [7.192, 6.401, 22.48], [6.28, 6.651, 18.86], [9.889, 1.35, 19.035], [4.662, 2.907, 22.668], [4.66, 9.91, 22.677], [9.913, 6.411, 22.672], [1.889, 1.157, 24.428], [9.586, 4.662, 24.488], [1.791, 9.629, 20.345], [3.76, 6.575, 18.583], [8.442, 6.407, 24.065], [5.777, 1.159, 22.966], [9.584, 1.153, 24.483], [8.44, 2.908, 24.07], [9.819, 0.052, 14.844], [1.936, 2.911, 22.475], [1.299, 3.462, 16.651], [4.687, 2.722, 16.922], [7.192, 2.908, 22.483], [3.592, 4.887, 20.532], [9.912, 2.911, 22.679], [3.349, 8.323, 20.405], [2.31, 6.412, 20.384], [9.906, 9.907, 22.666], [7.145, 8.157, 24.433], [10.243, 4.952, 19.076], [1.936, 9.904, 22.474], [1.941, 6.407, 22.475], [7.191, 2.838, 20.205], [7.6, 6.492, 20.393], [4.331, 1.162, 24.487], [4.926, 8.239, 19.067], [3.188, 6.406, 24.063], [8.565, 4.703, 20.159], [7.421, 9.968, 20.365], [4.977, 4.994, 18.983], [6.347, 9.633, 18.701], [9.263, 7.016, 18.906], [2.92, 0.337, 19.087], [0.527, 4.661, 22.96], [2.715, 1.976, 16.531], [1.893, 8.159, 24.432], [6.206, 3.515, 12.628], [0.792, 7.992, 20.934], [8.44, 9.906, 24.064], [7.142, 1.161, 24.442], [2.92, 0.061, 17.133], [5.995, 8.236, 20.875], [4.333, 4.653, 24.482], [0.526, 8.161, 22.957], [5.774, 8.158, 22.963], [8.4, 2.609, 18.421], [8.513, 1.255, 20.552], [6.049, 1.157, 20.848], [0.753, 0.961, 20.639], [1.009, 8.788, 18.599], [1.621, 9.525, 15.897], [0.67, 3.03, 18.665], [5.686, 10.43, 12.119], [3.999, 0.888, 11.573], [7.798, 5.35, 11.864], [9.14, 9.793, 19.063], [0.856, 4.802, 20.801], [2.12, 7.138, 16.705], [3.396, 3.952, 17.918], [5.443, 2.772, 19.027], [6.562, 7.327, 15.087], [4.881, 0.724, 16.766], [6.136, 9.591, 16.196], [8.296, 3.751, 16.019], [5.325, 3.077, 15.064], [4.02, 7.49, 11.758], [10.2, 4.855, 17.028], [2.722, 2.697, 20.167], [0.177, 1.729, 13.274]]}, "run_times": ["melt and quench of 2 cells with the learned potential PET-MAD, 64 runs (162 atoms): 2,187 to 12,971 s each on 4 vCPUs (AMD EPYC, Intel Xeon).", "r²SCAN relaxation, 117 runs (162 atoms): 395 to 4,771 s each on 16 vCPUs (AMD EPYC, Intel Xeon).", "HSE06 single point (162 atoms): 1,364 s on 16 vCPUs (AMD EPYC)."]}